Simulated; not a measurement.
{"formula": "KTlAgBr6", "space_group": "C2", "property": "effective masses", "method": {"name": "r²SCAN+rVV10 without spin–orbit coupling or phonons, as the bare bands' conductivity masses, averaged over each edge's carriers at 300 K", "program": "The DFT code and BoltzTraP2 26.3.1"}, "notes": ["A carrier's mass is the harmonic mean over directions.", "The distance to the next band is the least at one k-point, among the states within 0.1 eV of the edge.", "Spin–orbit coupling on its heavy atoms can change the masses markedly.", "The moments are held in their order, which a real crystal may have lost at 300 K. Another order, even of nearly the same energy, can halve or double a heavy mass.", "The remaining notes are on the crystal's structure and ground state.", "Without a U, the gap in r²SCAN+rVV10 of a compound with moments on an open d shell can be several times too narrow.", "r²SCAN+rVV10 can choose the wrong magnetic order, or give one to a crystal that really has none."], "caution": "Some of these results are doubtful; see the notes after them.", "values": {"electron_mass_mₑ": 5.1, "electron_masses_by_direction_mₑ": {"along b": 2.1, "at 2° from c": 12, "at 2° from the normal to the bc plane": 43}, "electron_density_of_states_mass_mₑ": 4.9, "effective_density_of_conduction_states_at_300_K_per_cm3": 2.7e+20, "distance_to_the_next_conduction_band_of_its_spin_eV": 0.92, "hole_mass_mₑ": 5.9, "hole_masses_by_direction_mₑ": {"along b": 2.6, "at 3° from c": 12, "at 3° from the normal to the bc plane": 26}, "hole_density_of_states_mass_mₑ": 6.3, "effective_density_of_valence_states_at_300_K_per_cm3": 3.9e+20, "distance_to_the_next_valence_band_of_its_spin_eV": 0.29}, "structure": {"cell": {"a": 7.529, "b": 11.587, "c": 6.908, "beta": 96.37}, "sites": [["K", "2a", 0, 0, 0], ["Tl", "2b", 0, 0.6653, 0.5], ["Ag", "2b", 0, 0.3158, 0.5], ["Br", "4c", 0.12, 0.4788, 0.7394], ["Br", "4c", 0.1861, 0.8022, 0.7555], ["Br", "4c", 0.1914, 0.1621, 0.7053]], "relaxed_in": "r²SCAN+rVV10", "starting_structure": "a calculated one from the Alexandria database"}, "ground_state": {"method": "r²SCAN+rVV10", "program": "dft", "energy_above_hull_meV_per_atom": 45, "magnetic_order": "antiferromagnetic"}, "notes_on_the_results": {"notes": ["The gap of these bands, 0.41 eV, is well under HSE06's, 1.15, so their edges may be other states than the real ones, or have other shapes.", "The magnetic cell is twice as large as the crystal's primitive cell. That folds the bands, so the next band can be the same one, brought from another wavevector."], "on_the_method": {"known_error": "We have no test on magnets or on bands as narrow as its electrons' and holes', whose masses depend strongly on the functional, and whose real carriers often hop as small polarons."}}, "run_times": {"this_property": ["r²SCAN+rVV10 single point with band energies, 5 runs (18 atoms, 64 k-points, spin-polarised): from 2.1 min (bands at 32 k-points) to 4.2 min (bands at 320 k-points) on 16 vCPUs (Intel Xeon), summing to 16 min.", "BoltzTraP2, band interpolation and Boltzmann transport (18 atoms, 8 bands, 344 irreducible k-points): 5 s on 4 vCPUs (AMD EPYC).", "Together these used 4.2 vCPU-hours."]}}